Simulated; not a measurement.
{"formula": "C16H21ClNRu", "space_group": "P-1", "property": "Mössbauer parameters", "of": {"nucleus": "99Ru"}, "method": {"name": "r²SCAN+rVV10", "program": "dft", "known_error": "In our tests its isomer shifts missed 11 measured ones by 0.06 mm/s on average, of a range of 1.9."}, "notes": ["The parameters are for atoms at rest. Velocities are for the γ ray of 89.4 keV. The coupling is eQVzz, for the excited level's tabulated quadrupole moment Q of +231 mb (Stone, IAEA, INDC(NDS)-0833, 2021).", "The isomer shift is against Ru metal, from the density at the nucleus by a straight line that is fitted to the measured shifts of 11 sites. Four of those are complex ions, which we calculated in salts of our own choice. We haven't compared this nucleus's calculated couplings with measured ones.", "Where the asymmetry is near 1, the signs and Vzz's axis say little."], "caution": "The crystal's structure or ground state is in some doubt; see the notes after the results.", "values": {"sites": {"Ru": {"isomer_shift_mm_per_s": -0.62, "quadrupole_coupling_mm_per_s": -1.01, "Vzz_1e21_V_per_m2": -13.0, "asymmetry": 0.93, "Vzz_axis": "at 66° to its shortest bond (to N)"}}}, "structure": {"cell": {"a": 9.17, "b": 9.331, "c": 10.088, "alpha": 63.58, "beta": 81.84, "gamma": 68.63}, "sites": [["N", "2i", 0.0931, 0.4406, 0.1473], ["H", "2i", 0.0087, 0.6189, 0.341], ["H", "2i", 0.0499, 0.7599, 0.1629], ["H", "2i", 0.0286, 0.1498, 0.282], ["H", "2i", 0.0605, 0.049, 0.0872], ["H", "2i", 0.0914, 0.1597, 0.7269], ["H", "2i", 0.1225, 0.57, 0.5511], ["H", "2i", 0.1265, 0.5381, 0.1365], ["H", "2i", 0.148, 0.9097, 0.5203], ["H", "2i", 0.2406, 0.9593, 0.1851], ["H", "2i", 0.2282, 0.9221, 0.0299], ["H", "2i", 0.2601, 0.6369, 0.5918], ["H", "2i", 0.3243, 0.4771, 0.527], ["H", "2i", 0.2891, 0.4287, 0.3188], ["H", "2i", 0.3402, 0.9258, 0.656], ["H", "2i", 0.3922, 0.0903, 0.2297], ["H", "2i", 0.4115, 0.1879, 0.5549], ["H", "2i", 0.4515, 0.5652, 0.756], ["H", "2i", 0.4107, 0.6299, 0.237], ["H", "2i", 0.4469, 0.5928, 0.0765], ["H", "2i", 0.4514, 0.9872, 0.8711], ["H", "2i", 0.4834, 0.7904, 0.868], ["Ru", "2i", 0.1357, 0.4419, 0.9385], ["C", "2i", 0.0426, 0.2658, 0.7584], ["C", "2i", 0.1129, 0.1563, 0.3422], ["C", "2i", 0.1526, 0.3033, 0.2846], ["C", "2i", 0.1681, 0.2798, 0.8258], ["C", "2i", 0.181, 0.0225, 0.4752], ["C", "2i", 0.187, 0.017, 0.0753], ["C", "2i", 0.2393, 0.5263, 0.5977], ["C", "2i", 0.2283, 0.1703, 0.9742], ["C", "2i", 0.2547, 0.3952, 0.7538], ["C", "2i", 0.2588, 0.3141, 0.364], ["C", "2i", 0.2891, 0.0317, 0.5523], ["C", "2i", 0.3275, 0.1789, 0.4959], ["C", "2i", 0.3558, 0.2156, 0.9935], ["C", "2i", 0.373, 0.3514, 0.8591], ["C", "2i", 0.4579, 0.1285, 0.1286], ["C", "2i", 0.4977, 0.4284, 0.8244], ["Cl", "2i", 0.1879, 0.7072, 0.8906]], "relaxed_in": "r²SCAN+rVV10", "starting_structure": "a measured one from the Crystallography Open Database"}, "ground_state": {"method": "r²SCAN+rVV10", "program": "dft", "energy_above_hull_meV_per_atom": 134, "magnetic_order": "none"}, "notes_on_the_results": {"notes": ["By Löwdin's projections, Ru's d orbitals hold 6.94 electrons, and dxy + dx²−y² − (dxz + dyz)/2 − dz² is −0.61, with z along the axis of Vzz. These counts move charge from anions to cations, so they compare only between sites with like neighbours, and to about 0.03 electron. A positive imbalance makes Vzz more positive, but uneven p orbitals, which aren't counted, often outweigh it.", "The remaining notes are on the crystal's structure and ground state.", "In our tests on crystals of molecules, so narrow a gap in r²SCAN+rVV10 was typically 25 to 40% narrower than HSE06's."]}, "run_times": {"this_property": ["r²SCAN+rVV10 single point with electric field gradients (80 atoms, 60 k-points): 45 s on 16 vCPUs (Intel Xeon).", "r²SCAN+rVV10 single point (80 atoms, 60 k-points): 1.9 min on 16 vCPUs (Intel Xeon).", "Together these used 43 vCPU-minutes."]}}